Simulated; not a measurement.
{"formula": "Pd3P2Se6S2", "space_group": "P-3m1", "property": "band gap", "method": {"name": "HSE06, without phonons or spin–orbit coupling, but for the values that name the coupling", "program": "dft", "known_error": "In our tests on nine compounds of Pd, Pt or Ir without moments, none an oxide, fluoride or chloride, HSE06 missed the measured gap by 0.3 eV on average, either way."}, "notes": ["HSE06's band edges were sought on its k-mesh, at points where the ground state's bands lie at or near their edges, and where its own levels pointed to a narrower gap. So a place that symmetry doesn't fix is usually taken from those bands, and is only rough.", "Coordinates of k are in the reciprocal axes of the conventional cell."], "values": {"band_gap_eV": 2.13, "gap_type": "indirect", "valence_top_at": "L", "conduction_bottom_at": "near k = (0, 0, 0.31)", "least_direct_gap_eV": 2.19, "least_direct_gap_at": "A", "band_gap_with_spin_orbit_eV": 2.04}, "structure": {"cell": {"a": 7.149, "c": 7.353}, "sites": [["Pd", "3e", 0.5, 0, 0], ["P", "2d", "1/3", "2/3", 0.35], ["Se", "6i", 0.175, 0.825, 0.1923], ["S", "2d", "1/3", "2/3", 0.6109]], "relaxed_in": "r²SCAN+rVV10", "starting_structure": "a calculated one, made by putting other elements into a structure from the Materials Project or the Crystallography Open Database and relaxing it with the learned potential PET-OMat"}, "ground_state": {"method": "r²SCAN+rVV10", "program": "dft", "energy_above_hull_meV_per_atom": 13, "band_gap_eV": 1.42, "magnetic_order": "none"}, "notes_on_the_results": {"notes": ["The gap with spin–orbit coupling is HSE06's, less the 0.09 eV that the coupling takes from the gap in r²SCAN on this structure."]}, "run_times": {"this_property": ["HSE06 single point with band energies (13 atoms, 4×4×4 k-mesh, bands at 4 k-points): 27 s on 16 vCPUs (AMD EPYC).", "r²SCAN single point, 2 runs (13 atoms): 6 s (36 k-points) and 25 s (135 k-points) on 4 vCPUs (Intel Xeon).", "r²SCAN single point with band energies, 2 runs (13 atoms, 36 k-points): 6 s (bands at 7 k-points) and 10 s (bands at 39 k-points) on 4 vCPUs (AMD EPYC 9R45).", "r²SCAN single point with band energies (13 atoms, 36 k-points, bands at 18 k-points): 3 s on one H100 GPU.", "r²SCAN+SOC single point with band energies (13 atoms, 36 k-points, with a search for the band edges over many further k-points): 18 s on 16 vCPUs (AMD EPYC).", "Together these used 15 vCPU-minutes and 3 s of an H100.", "Of these, the runs added for a study of the band edges with spin–orbit coupling (methods run: r²SCAN, r²SCAN+SOC) used 7.9 vCPU-minutes and 3 s of an H100.", "A calculation may also rest on runs that weren't added for it."]}}